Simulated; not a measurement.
{"formula": "CdZn4Se5", "space_group": "R3m", "property": "point defect", "of": {"defect": "Al on Zn's site", "site": ["Zn", "3a", 0, 0, 0.1979]}, "method": {"name": "HSE06 supercell at one k-point, with the atoms held where r²SCAN left them after a search in PBEsol, and corrected for its size", "program": "VASP 6.6.1, with our DFT code for the band gap and the permittivities, and pydefect 0.10.1 for the correction"}, "notes": ["Only the nearest neighbours are listed, so longer bonds may be left out.", "A shallow level's depth isn't the hybrid's own, since the model takes its mass and permittivity from the study in r²SCAN.", "The remaining notes are on the crystal's structure and ground state.", "The gap in r²SCAN is typically 20 to 30% too narrow, by our tests."], "caution": "Some of these results are doubtful; see the notes after them.", "values": {"host_band_gap_eV": 1.91, "stable_charges": [1, 0], "transition_levels": [{"charges": "+1/0", "above_valence_band_eV": 1.89, "below_conduction_band_eV": 0.02, "kind": "shallow donor"}]}, "structure": {"cell": {"a": 4.061, "c": 50.14}, "sites": [["Cd", "3a", 0, 0, 0], ["Zn", "3a", 0, 0, 0.1979], ["Zn", "3a", 0, 0, 0.4018], ["Zn", "3a", 0, 0, 0.5958], ["Zn", "3a", 0, 0, 0.7998], ["Se", "3a", 0, 0, 0.0526], ["Se", "3a", 0, 0, 0.2468], ["Se", "3a", 0, 0, 0.4507], ["Se", "3a", 0, 0, 0.6445], ["Se", "3a", 0, 0, 0.8487]], "relaxed_in": "r²SCAN", "starting_structure": "a calculated one from the Alexandria database"}, "ground_state": {"method": "r²SCAN", "program": "our DFT code", "energy_above_hull_meV_per_atom": 17, "magnetic_order": "none"}, "notes_on_the_results": {"notes": ["Charges from +1 to −1 were calculated, in a supercell of 70 atoms whose images lie 10.7 Å apart. There, at one mean-value k-point, away from Γ, VASP relaxed twelve defect structures with PBEsol, and then, with r²SCAN, the best at each charge that the defect held. A relaxation stops, often at its first step in the second functional, once it is predicted to gain under 4 meV more in the first or 8 meV in the second, and that gain is counted. One that runs out of steps may have up to 50 meV left. The size correction (after Kumagai and Oba) uses a static permittivity of 9.6 to 9.8 by axis. Of three sites it is on the one that is lowest at a charge of +1, by 0.03 and 0.05 eV in PBEsol. Its other charges were started only there, and on another site its levels may differ. Of the four sites that Zn has, only three were calculated.", "VASP then ran HSE06 on two of the defect's structures and on the perfect cell, with the atoms held. Those are the states that were stable in r²SCAN or might become so, and the hybrid hasn't tested any other charge. The valence-band top is the perfect cell's highest level, moved by r²SCAN's step from its k-point to the true top, and the gap of 1.9 eV is HSE06's by our DFT code.", "As the Fermi level rises through the gap, the defect's charge goes from +1 to 0. (+1/0) is shallow: no deeper state of its electron was found, and a hydrogen-like model with a calculated band mass of 0.13 free-electron masses binds it by roughly 0.019 eV. No negative state was found to be stable in the gap.", "Counting from the valence-band top, the study from r²SCAN's energies, in the same gap, has (+1/0) shallow, about 0.019 eV from the conduction-band bottom by a hydrogen-like model.", "At a charge of +1, it has 4 Se at 2.39 to 2.43 Å, where Zn had 4 Se at 2.47 Å.", "In HSE06 some of the charge is in a band at a charge of 0, so that state is left out.", "These further numbers aren't settled. A state at a charge of 0 isn't counted, since some of the charge is in a band. If it is counted, then by HSE06's own states, at +1 and 0, (+1/0) lies 0.97 eV inside the conduction band. The energy of so spread an electron depends on the cell. At its one k-point, the perfect crystal's lowest empty level lies 1.16 eV above the conduction-band bottom, and the electron gains up to 0.08 eV by exchange with itself.", "The remaining notes are on the crystal's structure and ground state.", "Another structure of this formula, one from the Materials Project in space group I-4m2, lies 8 meV per atom below the crystal."], "on_the_method": {"known_error": "Twenty donors' levels were 0.13 eV from measured ones on average, but the eight deeper than 0.1 eV were 0.3 off and the worst 1.2."}}, "run_times": {"this_property": ["Our DFT code, r²SCAN single point (10 atoms, 49 k-points): 9 s on 4 vCPUs (AMD EPYC).", "Our DFT code, HSE06 single point (10 atoms, 100 k-points): 84 s on 16 vCPUs (AMD EPYC).", "Our DFT code, r²SCAN single point with band energies (10 atoms, 100 k-points, bands at 4 k-points): 11 s on 4 vCPUs (AMD EPYC).", "Our DFT code, r²SCAN DFPT Γ-point phonons, permittivity and Born charges with their ground state (10 atoms, 121 k-points, further k-points of its own for the field's response): 79 s on 16 vCPUs (AMD EPYC).", "pydefect, finite-size charge corrections, 13 runs: 2 to 4 s each on 4 vCPUs (AMD EPYC), summing to 32 s.", "Its runs, timed or not, include those on the perfect crystal, and the semilocal search for the defect's structures."]}}